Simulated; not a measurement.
{"material": "A free film of tetragonal (P4₂/nmc) ZrO2 with (110) faces, 6 layers of cations thick, at its crystal's own lattice, with 2 × (HF taken up) on each face of the cell", "series": ["A free film of tetragonal (P4₂/nmc) ZrO2 with (110) faces, 6 layers of cations thick, at its crystal's own lattice, with both faces ended alike. What changes is the ending.", "A free film of a compound in the phase tetragonal (P4₂/nmc) with (110) faces, 6 layers of cations thick, at its crystal's own lattice, with 2 × (HF taken up) on each face of the cell. What changes is the compound.", "A free film of ZrO2 with faces that come from the fluorite cube's {100}, 6 layers of cations thick, at its crystal's own lattice, with 2 × (HF taken up) on each face of the cell. What changes is the phase and its face.", "A free film of tetragonal (P4₂/nmc) ZrO2 with (110) faces, 6 layers of cations thick, at its crystal's own lattice, with n × (HF taken up) on each face of the cell. What changes is the number n."], "method": "Plane-wave PAW DFT in VASP 6.6.1, with static nuclei and a 600 eV cutoff, on a neutral periodic film of Zr12O24F4H4 with 14 Å of vacuum and a dipole correction. It was cut from the crystal's r²SCAN+rVV10 structure (indexed on a cell of 3.595, 3.595 and 5.204 Å at 90.0°, 90.0° and 90.0°), with a face of 5.084 × 5.204 Å at 90.0°. Energies are on a 2×2 k-mesh that is shifted off Γ. Levels are on a 2×2 one with Γ, which can miss a band's edge, and so are HSE06's energies, as differences from r²SCAN+rVV10's. One-shot HSE06 is HSE06's energy and levels on r²SCAN+rVV10's orbitals, without self-consistency. There is no vibrational energy, substrate or electrode. The learned potential PET-MAD, with an electrostatic term of ours, relaxed 483 arrangements of a face on 1 cut of the crystal, with the inside held, and then 33 whole films. It also relaxed 3 starts made from the forms that like films take at another thickness or strain, in a smaller cell or in a like compound. With steps from PET-MAD, r²SCAN+rVV10 relaxed 2 structures, and this is the lowest that keeps the phase. The others ended -0.05 eV from it. No larger cell was searched, and no other phase unless this film or a like one fell into it. Every atom was free, with no symmetry. The other functionals' values are single points on that structure and on its crystal's. By our own marks, a film keeps its phase if at most a twentieth of its middle layers' bonds break, as few are new, and as vectors they lie within 0.3 Å of the crystal's on average, and keep 40% of the differences between their lengths. A bond that moves by over 1.2 Å counts as broken.", "known_errors": ["We have no measured energy for this sort of ending.", "The crystals' ionisation energies in HSE06, one-shot or self-consistent, against 9 from photoemission on oxides and GaN: 7% off on average (our mark is 10%), and 3 are too large in size; the changes between them are 71% off (mark 50%), and 24 of 27 go the right way. This missed our marks.", "A search with twice the effort, from another seed, found a lower form, by over 0.02 J/m², in 3 of 34 films with an ending or moved ions that keep their phase. The largest gain was 0.09 J/m², or 8% of their mean surface energy.", "The records give the forms so found, but a film with no such start may have missed as much.", "With hydrogen on the faces, the levels depend on which of several nearly tied arrangements is lowest. In 33 of our first 94 watered films with several forms, those within 0.1 eV of each other differed by over 0.5 eV in the vacuum's step, and by up to 1.9 eV, or 30% of an ionisation energy.", "In PBEsol, Quantum ESPRESSO's energies for each area differ from VASP's by 1.1% on average, in 82 of our bare films.", "On average over the 319 of our bare ZrO2 films that had both, one-shot HSE06 differs from self-consistent HSE06 by 0.2% in the energy for each area, +0.05 eV (+0.6%) in the ionisation energy and +0.12 eV (+2.4%) in the gap."], "doubts": ["Some of these results are doubtful; see the notes after them."], "thickness_at_the_crystal's_density_nm": 1.53, "r²SCAN+rVV10_phase": "Of the 48 bonds that its middle has as cut, it has broken 0, and it has made 0 new. As vectors they lie 0.02 Å from the crystal's, and have 99% of the differences between their lengths. The coordination there is 6.7. So it keeps its phase. It is only metastable, as another film that was found lies 0.05 eV a cell (4 meV per cation) lower in r²SCAN+rVV10, at the same lattice. Of the 48 bonds that that one's middle has as cut, it has broken 4, and it has made 0 new. As vectors they lie 0.43 Å from the crystal's, and have 91% of the differences between their lengths. The coordination there is 6.8. So it has left its phase, as it was cut. Of the compound's crystals that we calculated, each turned and strained to fit, the nearest to its middle is polar orthorhombic (Pca2₁), with the atoms a root-mean-square 0.02 Å off, and the next is antipolar orthorhombic (Pbca), at 0.11 Å.", "energies": {"about": "The film's energy over that of its crystal and the gases, for the area of its two faces, so it's their mean. The cell takes up 4 HF, as free molecules at 0 K.", "surface_energy_J_per_m2": {"r²SCAN+rVV10": -1.002, "r²SCAN": -1.082, "PBEsol": -0.949, "LDA": -1.207, "one-shot HSE06": -0.917, "HSE06": -0.922}, "the_compound's_usual_phase": "monoclinic (P2₁/c)", "the_film's_energy_over_that_phase's_crystal_and_the_gases_meV_per_cation": {"r²SCAN+rVV10": -215.0, "r²SCAN": -218.0, "PBEsol": -182.5, "LDA": -277.3, "one-shot HSE06": -155.8, "HSE06": -158.4}, "its_own_crystal's_part_of_that_meV_per_cation": {"r²SCAN+rVV10": 60.9, "r²SCAN": 79.8, "PBEsol": 78.7, "LDA": 54.7, "one-shot HSE06": 96.6, "HSE06": 95.3}, "coverage": "7.56 × (HF taken up) per nm²", "energy_of_the_change_from_the_bare_film_eV": {"for": "each (HF taken up)", "r²SCAN+rVV10": -2.592, "r²SCAN": -2.441, "PBEsol": -2.29, "LDA": -2.773, "one-shot HSE06": -2.231, "HSE06": -2.234, "methods_agree_on_the_sign": "yes"}}, "r²SCAN+rVV10_stress": {"about": "The film's stress beyond its crystal's, as the mean of its two faces. It's positive where a face would shrink, and x is along the cell's first axis.", "surface_stress_N_per_m": {"xx": 0.91, "yy": 1.32, "xy": 0.0}}, "levels_eV": {"the_top's_vacuum_over_the_bottom's": {"r²SCAN+rVV10": 0.0, "r²SCAN": 0.0, "PBEsol": 0.0, "LDA": 0.0, "HSE06": 0.0}, "about_the_edges": "Against the vacuum beside each face. The film's own edges are its last filled and first empty levels, wherever in the film they lie. The crystal's edges are those of the bulk, placed by the mean potential at the middle layers' cations, so they leave out surface states and confinement.", "the_film's_own_edges": {"r²SCAN+rVV10": {"top": {"ionisation_energy": 7.53, "electron_affinity": 2.79}, "bottom": {"ionisation_energy": 7.53, "electron_affinity": 2.79}, "gap": 4.73}, "one-shot HSE06": {"top": {"ionisation_energy": 8.27, "electron_affinity": 2.3}, "bottom": {"ionisation_energy": 8.27, "electron_affinity": 2.3}, "gap": 5.98}, "HSE06": {"top": {"ionisation_energy": 8.31, "electron_affinity": 2.43}, "bottom": {"ionisation_energy": 8.31, "electron_affinity": 2.43}, "gap": 5.88}}, "the_crystal's_edges": {"r²SCAN+rVV10": {"top": {"ionisation_energy": 7.58, "electron_affinity": 3.0}, "bottom": {"ionisation_energy": 7.58, "electron_affinity": 3.0}, "gap": 4.58}, "one-shot HSE06": {"top": {"ionisation_energy": 8.3, "electron_affinity": 2.51}, "bottom": {"ionisation_energy": 8.3, "electron_affinity": 2.51}, "gap": 5.79}, "HSE06": {"top": {"ionisation_energy": 8.34, "electron_affinity": 2.65}, "bottom": {"ionisation_energy": 8.34, "electron_affinity": 2.65}, "gap": 5.7}}, "change_in_the_crystal's_ionisation_energy_from_the_bare_film_as_the_faces'_mean": {"r²SCAN+rVV10": -0.51, "one-shot HSE06": -0.52, "HSE06": -0.5, "methods_agree_on_the_sign": "yes"}}, "r²SCAN+rVV10_structure": {"about": "Coordinations are Hoppe's effective ones, with their weighted bond lengths. An anion's charge is Bader's, with its hydrogens'. A face's anions are those down to 1.2 Å under its outer layer of cations.", "space_group_within_0.05_A": "Pcc2", "its_cut_leaves_two_like_faces": true, "the_crystal": {"coordination": 6.7, "bond_A": 2.156, "bader_charge_e": 2.69, "anions": ["8 O on 4 cations at 2.23 Å, -1.34 e"]}, "layers_of_cations_from_the_top": {"coordination": [7.5, 6.3, 6.7, 6.7, 6.3, 7.5], "bond_A": [2.179, 2.139, 2.159, 2.159, 2.138, 2.179], "bader_charge_e": [2.75, 2.68, 2.69, 2.69, 2.68, 2.75]}, "spacings_between_them_A": [2.549, 2.536, 2.543, 2.537, 2.549], "their_changes_from_the_crystal's_percent": [0.3, -0.2, 0.0, -0.2, 0.3], "each_face's_anions_and_any_foreign_ones_inside": {"top": ["2 F on 2 cations at 2.21 Å, -0.78 e", "2 OH on 2 cations at 2.17 Å, -0.64 e"], "bottom": ["2 F on 2 cations at 2.21 Å, -0.78 e", "2 OH on 2 cations at 2.17 Å, -0.64 e"]}, "cell_A": [[5.084, 0.0, 0.0], [0.0, 5.204, 0.0], [0.0, 0.0, 29.9]], "fractional_positions": {"H": "0.5705 0.9325 0.7652; 0.9297 0.4324 0.7652; 0.9299 0.9333 0.2348; 0.5707 0.4333 0.2348", "O": "0.6887 0.8148 0.7502; 0.8115 0.3147 0.7502; 0.2613 0.7974 0.6706; 0.7639 0.6965 0.6706; 0.2393 0.2974 0.6706; 0.7367 0.1965 0.6706; 0.7481 0.8012 0.5850; 0.7524 0.3012 0.5849; 0.2486 0.7011 0.5849; 0.2517 0.2011 0.5848; 0.2502 0.8030 0.5000; 0.7502 0.7016 0.5000; 0.7502 0.2016 0.5000; 0.2503 0.3029 0.5000; 0.2518 0.7014 0.4152; 0.2486 0.2014 0.4151; 0.7524 0.8016 0.4151; 0.7480 0.3016 0.4150; 0.7368 0.6973 0.3294; 0.7640 0.1973 0.3294; 0.2394 0.7982 0.3294; 0.2615 0.2982 0.3293; 0.8117 0.8157 0.2498; 0.6888 0.3157 0.2498", "F": "0.3077 0.1653 0.7494; 0.1925 0.6652 0.7494; 0.3079 0.6662 0.2506; 0.1926 0.1661 0.2506", "Zr": "0.9918 0.9955 0.7126; 0.5083 0.4955 0.7126; 0.0044 0.4983 0.6274; 0.4957 0.9984 0.6274; 0.9988 0.0009 0.5425; 0.5012 0.5010 0.5425; 0.9989 0.5011 0.4575; 0.5010 0.0012 0.4575; 0.0043 0.9988 0.3726; 0.4959 0.4989 0.3726; 0.5084 0.9964 0.2874; 0.9920 0.4963 0.2874"}}, "notes_on_the_results": {"doubts": ["The bare film that its change counts from is only metastable, 0.54 J/m² over one that has left the phase, in r²SCAN+rVV10.", "No barrier towards the lower film was calculated, so this one may only rest on a shoulder on the way there."]}, "run_times": ["a crystal's r²SCAN+rVV10 relaxation in VASP, with steps from PET-MAD, 10 runs (12 to 24 atoms): 274 to 1,537 s each on 16 vCPUs (AMD EPYC, Intel Xeon).", "a search of the faces with the learned potential PET-MAD, 5 runs (36 to 44 atoms): 191 to 454 s each on 16 vCPUs (AMD EPYC, Intel Xeon).", "a film's r²SCAN+rVV10 relaxation in VASP, with steps from PET-MAD, 5 runs (36 to 44 atoms): 524 to 1,263 s each on 16 vCPUs (AMD EPYC, Intel Xeon).", "relaxations with the learned potential PET-MAD, 6 runs (36 to 44 atoms): 41 to 82 s each on 8 vCPUs (AMD EPYC, Intel Xeon).", "a film's single points in VASP, in r²SCAN+rVV10, r²SCAN, PBEsol and the LDA, with Bader's charges by critic2, 2 runs (36 to 44 atoms): 605 to 876 s each on 16 vCPUs (AMD EPYC, Intel Xeon).", "a film's one-shot HSE06 single point in VASP, after one in r²SCAN+rVV10, 2 runs (36 to 44 atoms): 319 to 486 s each on 16 vCPUs (AMD EPYC).", "a film's HSE06 single point in VASP, after one in r²SCAN+rVV10, 2 runs (36 to 44 atoms): 2,732 to 3,815 s each on 32 vCPUs (AMD EPYC).", "a crystal's single points in VASP, in r²SCAN+rVV10, r²SCAN, PBEsol and the LDA, with Bader's charges by critic2 (12 atoms): 221 s on 8 vCPUs (AMD EPYC).", "a crystal's one-shot HSE06 single point in VASP, after one in r²SCAN+rVV10, 3 runs (12 atoms): 158 to 197 s each on 8 vCPUs (AMD EPYC).", "a crystal's HSE06 single point in VASP, after one in r²SCAN+rVV10 (12 atoms): 736 s on 16 vCPUs (AMD EPYC).", "a crystal's single points in VASP, in r²SCAN+rVV10, r²SCAN, PBEsol and the LDA, with Bader's charges by critic2, 2 runs (12 atoms): 155 to 179 s each on 16 vCPUs (AMD EPYC).", "a crystal's HSE06 single point in VASP, after one in r²SCAN+rVV10, 2 runs (12 atoms): 952 to 1,148 s each on 32 vCPUs (AMD EPYC).", "a molecule's r²SCAN+rVV10 relaxation in VASP, and its single points in the other functionals (2 atoms): 496 s on 16 vCPUs (AMD EPYC).", "a crystal's r²SCAN+rVV10 relaxation in VASP, with steps from PET-MAD, 2 runs (12 atoms): 330 to 446 s each on 8 vCPUs (Intel Xeon)."]}